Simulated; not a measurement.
{"formula": "Ga2AlTe3", "space_group": "C2/m", "property": "electric field gradients and quadrupole couplings", "method": {"name": "r²SCAN+rVV10", "program": "dft", "known_error": "In our tests on 74 crystals, 83 quadrupole couplings of various elements lay typically 10% from the measured ones, and within 25% four times in five, though small ones can be far off."}, "notes": ["The gradients are for atoms at rest. Vzz is the tensor's principal value of largest size. A coupling is the size of eQVzz/h, for the isotope's tabulated quadrupole moment Q (Stone, IAEA, INDC(NDS)-0833, 2021). A site's number counts its element's sites in the structure's order.", "Spin–orbit coupling is left out, which can move the gradients at and beside Te. In our tests it moved some heavy elements' by next to nothing, and Bi's in Bi₂Se₃ by over half.", "The remaining notes are on the crystal's structure and ground state.", "The gap in r²SCAN+rVV10 is typically 20 to 30% too narrow, by our tests."], "values": {"sites": {"Ga1": {"Vzz_1e21_V_per_m2": -8.07, "asymmetry": 0.28, "isotope": "69Ga", "quadrupole_coupling_size_MHz": 33.4, "highest_NQR_line_MHz": 16.9}, "Ga2": {"Vzz_1e21_V_per_m2": -9.66, "asymmetry": 0.05, "isotope": "69Ga", "quadrupole_coupling_size_MHz": 40.0, "highest_NQR_line_MHz": 20.0}, "Al": {"Vzz_1e21_V_per_m2": -2.33, "asymmetry": 0.12, "Vzz_axis": "towards a neighbouring Ga", "isotope": "27Al", "quadrupole_coupling_size_MHz": 8.25, "highest_NQR_line_MHz": 2.47}, "Te1": {"Vzz_1e21_V_per_m2": -14.2, "asymmetry": 0.36}, "Te2": {"Vzz_1e21_V_per_m2": -13.9, "asymmetry": 0.15}, "Te3": {"Vzz_1e21_V_per_m2": -11.6, "asymmetry": 0.66}}}, "structure": {"cell": {"a": 17.776, "b": 4.091, "c": 10.638, "beta": 106.62}, "sites": [["Ga", "4i", 0.0625, 0, 0.0847], ["Ga", "4i", 0.3576, 0, 0.5861], ["Al", "4i", 0.2568, 0, 0.7044], ["Te", "4i", 0.0433, 0, 0.3246], ["Te", "4i", 0.342, 0, 0.3282], ["Te", "4i", 0.3471, 0, 0.9498]], "relaxed_in": "r²SCAN+rVV10", "starting_structure": "a calculated one, made by putting other elements into a structure from the Materials Project or the Crystallography Open Database and relaxing it with the learned potential PET-OMat"}, "ground_state": {"method": "r²SCAN+rVV10", "program": "dft", "energy_above_hull_meV_per_atom": 0, "magnetic_order": "none"}, "notes_on_the_results": {"notes": ["By Löwdin's projections, Al's p orbital along the axis of Vzz holds 0.73 electrons, and the two across it 0.57 each on average. These counts move charge from anions to cations, so they compare only between sites with like neighbours, and to about 0.03 electron. In our tests an imbalance of under 0.2 electron followed the gradient poorly."]}, "run_times": {"this_property": ["r²SCAN+rVV10 single point with electric field gradients (12 atoms, 120 k-points): 14 s on 16 vCPUs (AMD EPYC).", "r²SCAN+rVV10 single point (12 atoms, 120 k-points): 13 s on 16 vCPUs (AMD EPYC).", "Together these used 7.2 vCPU-minutes."]}}